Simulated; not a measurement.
{"formula": "K2CrNp2S6", "space_group": "C2/m", "property": "refractive index and optical absorption", "method": {"name": "r²SCAN+rVV10 by independent particles, moved to HSE06's gap, without excitons, local fields, phonons or spin–orbit coupling", "program": "dft", "known_error": "In our test on PbTe, whose gap spin–orbit coupling nearly closes, this method falsely made it a solar cell of 28% efficiency."}, "notes": ["Spin–orbit coupling, which is left out, splits a partly filled f shell, and may change the gap and this spectrum markedly.", "HSE06 can open a false gap in a magnetic chalcogenide, pnictide or intermetallic compound of V, Cr, Fe, Co or Ni that is really a metal, or make a real gap far too wide: in one of our tests three times the measured one.", "The onsets share the error of HSE06's gap. We have no test on such magnets, and in our tests on four magnetic dioxides of actinides HSE06 missed the measured gap by 0.3 eV on average.", "Coordinates of k are in the reciprocal axes of the conventional cell.", "The remaining notes are on the crystal's structure and ground state.", "A partly filled 5f shell has several states in r²SCAN, and a calculation can end in one that is up to 0.1 eV per atom above the lowest, with another gap and another ranking of the magnetic orders.", "The ground state's moments on neptunium are the spins alone, without the orbital moments that spin–orbit coupling brings. The real moments on neptunium, and their order, may be quite different, or they may vanish.", "r²SCAN puts the filled 5f levels of neptunium too high and the empty ones too low, so the real gap may be much wider than r²SCAN's.", "The ground state's two gaps alone don't show whether spin–orbit coupling has inverted the bands.", "With spin–orbit coupling a gap in r²SCAN+rVV10 is usually too narrow, unless the bands are inverted, so it needn't be nearer the real one than the gap without.", "r²SCAN+rVV10 can choose the wrong magnetic order, or give one to a crystal that really has none."], "caution": "Some of these results are doubtful; see the notes after them.", "values": {"refractive_index_at_long_wavelengths": 2.5, "electronic_permittivity": 6.23, "refractive_index_at_589_nm": 2.12, "refractive_index_at_589_nm_by_polarisation": {"along a": 1.65, "perpendicular to the ab plane": 2.23, "along b": 2.56}, "birefringence_at_long_wavelengths": 0.544, "birefringence_at_589_nm": 0.915, "abbe_number": null, "onset_of_direct_absorption_at_1_per_μm_eV": 1.46, "onset_above_band_gap_eV": 0.06, "onset_of_direct_absorption_at_10_per_μm_eV": 1.61, "direct_absorption_at_589_nm_per_μm": 12, "efficiency_of_an_ideal_solar_cell_0.5_μm_thick_by_direct_absorption_percent": 30.6}, "structure": {"cell": {"a": 6.767, "b": 11.53, "c": 7.749, "beta": 107.34}, "sites": [["K", "4g", 0, 0.1718, 0], ["Cr", "2c", 0, 0, 0.5], ["Np", "4h", 0, 0.3336, 0.5], ["S", "4i", 0.2345, 0, 0.3084], ["S", "8j", 0.2201, 0.1527, 0.6935]], "relaxed_in": "r²SCAN+rVV10", "starting_structure": "a calculated one from the Alexandria database"}, "ground_state": {"method": "r²SCAN+rVV10", "program": "dft", "energy_above_hull_meV_per_atom": 70, "magnetic_order": "ferromagnetic", "kind_of_order_is_decided_in_this_method": false}, "notes_on_the_results": {"notes": ["Spin–orbit coupling takes much of r²SCAN+rVV10's gap, so this spectrum, which lacks it, may be far from the real one.", "Every transition is moved up by 0.99 eV, which makes the least direct gap 1.46 eV, as in HSE06. The band gap in HSE06 is 1.41 eV, and without phonons nothing is absorbed between the two.", "The transition across r²SCAN+rVV10's least direct gap, at the zone-boundary point k = (0.5, 0.5, −0.5), is forbidden or nearly so: its Kane energy 2|p|²/m is under 0.01 eV. The first transition at that point whose mean Kane energy is 1 eV or more lies 2.85 eV higher.", "Some polarisation reaches 1 per μm at 1.46 eV, and at 1.88 eV all of them do, a spread of 0.42 eV. The first polarisation lies along b and the last perpendicular to the ab plane, 90° apart.", "Up to 8 eV, the mean ε₂, smoothed by 0.1 eV, has peaks of 4.5 at 1.8 eV, 5.5 at 4.8 eV and 5.3 at 5.6 eV.", "Light of 589 nm lies above the direct gap, so the index there is the real part of a complex one, which we haven't tested and which can change fast with the wavelength. The mean index doesn't rise from 656 nm to 486, where it is 2.50 and 2.12, so it has no Abbe number.", "Sunlight (AM1.5G) offers 32.7 mA/cm² above the band gap of 1.41 eV, of which a film 500 nm thick on a mirror, with no reflection at its front, absorbs 30.1 by direct transitions. With only the radiative loss of a perfect absorber with that gap, a film's efficiency would be 30.6%. That is as uncertain as the absorption near the edge.", "The shift exceeds the gap that it corrects, so the strength of the absorption near the edge is uncertain. Where that absorption is strong, the index is uncertain too, even at long wavelengths. In a magnet one shift for all transitions is crude, and those within an ion's own shell, which colour many such crystals, are missing. Its magnetic order, with its orbitals, has less symmetry than the given structure, and so adds to any difference between polarisations. Domains, or warmth, would average that part out. With Np, spin–orbit coupling could lower the edge by anything from almost nothing to about 1.2 eV, and no value from this spectrum is corrected for that. If p, d or f levels of Np form a band edge, spin–orbit coupling mixes them, which can brighten a weak or forbidden transition, though not one that parity forbids, and can shrink the spread between polarisations. r²SCAN+rVV10 misplaces the f levels of Np, so the transitions from or to them are unreliable.", "The remaining notes are on the crystal's structure and ground state.", "The magnetic order is undecided, since an order that lay near or below parallel spins in rougher runs has no final run on this structure.", "Relaxing the crystal in its magnetic order failed or led to another order, so its structure is not its own minimum.", "A distortion to a lower symmetry shifts atoms by up to 0.07 Å, which is averaged out in the structure that is given."]}, "run_times": {"this_property": ["HSE06 single point with band energies, 2 runs (11 atoms, 3×3×3 k-mesh, bands at 7 k-points, spin-polarised): 4.0 to 9.1 min each on 16 vCPUs.", "PBEsol+U single point, with its SCF unconverged (11 atoms, 12 k-points, spin-polarised): 97 s on 4 vCPUs (Intel Xeon).", "PBEsol+U single point, 2 runs (11 atoms, 12 k-points, spin-polarised): 27 s to 3.5 min each on 4 vCPUs (Intel Xeon).", "PBEsol+U search for the lowest filling of the orbitals (11 atoms, 12 k-points, spin-polarised, light settings): 3.5 min on 4 vCPUs (Intel Xeon).", "r²SCAN+rVV10 single point with independent-particle optics, 2 runs (11 atoms, 360 k-points, spin-polarised): 12 min (1 k-point for the optics, 44 empty bands) and 15 min (82 empty bands, k·p interpolation between the k-points) on 16 vCPUs.", "Together these used 12 vCPU-hours."]}}